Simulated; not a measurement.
{"formula": "Ti3ZnIn", "space_group": "C2/m", "property": "plasma frequency and Fermi velocity", "method": {"name": "r²SCAN", "program": "The DFT code and BoltzTraP2 26.3.1", "known_error": "In our tests on 28 metals, its plasma frequencies missed the measured ones by 13% in the median and were mostly too high, most of all in the magnets Fe and FeSn, at 1.7 and 2.6 times the measured."}, "notes": ["BoltzTraP2 interpolated the bands from 3635 irreducible k-points. The sums over the Fermi surface are at 300 K, without spin–orbit coupling. The plasma frequency is Drude's, unscreened. All electrons are taken to have one mean free path λ, which isn't calculated. Correlations that make electrons heavier are left out.", "These are the figures of the magnetic order that is given, and can change much with that order.", "The remaining notes are on the crystal's structure and ground state.", "r²SCAN can give a metal moments that are too large, or that the real one lacks, and can choose the wrong order."], "caution": "The crystal's structure or ground state is in some doubt; see the notes after the results.", "values": {"plasma_frequency_eV": 1.5, "rms_fermi_velocity_1e5_m_per_s": 1.56, "resistivity_times_mean_free_path_1e-16_ohm_m2": 36.8, "lowest_plasma_frequency_eV": 1.09, "highest_plasma_frequency_eV": 2.0, "resistivity_times_mean_free_path_along_best_axis_1e-16_ohm_m2": 21.8, "resistivity_times_mean_free_path_along_worst_axis_1e-16_ohm_m2": 63.2}, "structure": {"cell": {"a": 13.683, "b": 4.512, "c": 5.685, "beta": 96.53}, "sites": [["Ti", "4i", -0.0031, 0, 0.2419], ["Ti", "4i", 0.2032, 0, 0.6658], ["Ti", "4i", 0.3984, 0, 0.049], ["Zn", "4i", 0.1946, 0, 0.1403], ["In", "4i", 0.3987, 0, 0.5464]], "relaxed_in": "r²SCAN", "starting_structure": "a calculated one from the Alexandria database"}, "ground_state": {"method": "r²SCAN", "program": "dft", "energy_above_hull_meV_per_atom": 72, "magnetic_order": "antiferromagnetic"}, "notes_on_the_results": {"notes": ["The plasma frequency is 2.00 eV along b, 1.24 at 5° from [10−1] and 1.09 at 27° from the normal to the ab plane, with a root mean square of 1.50. On their own k-mesh, these sums have 0.62 states per eV and atom at the Fermi level.", "The resistivity times λ is 21.8 × 10⁻¹⁶ Ω m² along b, 50.5 along [10−1] and 63.2 at 21° from the normal to the ab plane, with a harmonic mean of 36.8.", "The remaining notes are on the crystal's structure and ground state.", "The crystal's relaxation moved far from the starting structure."]}, "run_times": {"this_property": ["r²SCAN single point with band energies, 16 runs (20 atoms, 288 k-points, spin-polarised): from 73 s (bands at 450 k-points) to 4.8 min (bands at 606 k-points) on 16 vCPUs, summing to 34 min.", "BoltzTraP2, band interpolation and Boltzmann transport, 4 runs (20 atoms, 20 bands): from 4 s (64 irreducible k-points) to 12 s (1,352 irreducible k-points) on 4 vCPUs (Intel Xeon), summing to 30 s.", "BoltzTraP2, band interpolation and Boltzmann transport (20 atoms, 20 bands, 3,635 irreducible k-points): 35 s on 32 vCPUs (Intel Xeon).", "Together these used 9.5 vCPU-hours."]}}